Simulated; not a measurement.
{"formula": "Re6Se7I4", "space_group": "R3c", "property": "point defect", "of": {"defect": "Se vacancy", "site": ["Se", "18b", 0.0686, 0.3686, 0.169]}, "method": {"name": "r²SCAN+rVV10 supercell at one k-point, searched from several starting structures in PBEsol, corrected for its size, and set against HSE06's band edges", "program": "VASP 6.6.1, with our DFT code for the band edges and the permittivity, and pydefect 0.10.1 for the correction", "known_error": "Seven anion vacancies' levels were 0.6 eV from measured ones on average; formation energies were 0.5 eV off for Schottky and Frenkel pairs, nearly all in halides, and a like calculation of neutral oxygen vacancies was 0.8 eV off."}, "notes": ["The remaining notes are on the crystal's structure and ground state.", "The gap in r²SCAN+rVV10 is typically 20 to 30% too narrow, by our tests.", "With spin–orbit coupling a gap in r²SCAN+rVV10 is usually too narrow, so it needn't be nearer the real one than the gap without."], "caution": "Some of these results are doubtful; see the notes after them.", "values": {"host_band_gap_eV": 2.49, "stable_charges": [1, 0, -1], "transition_levels": [{"charges": "+1/0", "above_valence_band_eV": 0.28, "below_conduction_band_eV": 2.21}, {"charges": "0/-1", "above_valence_band_eV": 2.14, "below_conduction_band_eV": 0.35}], "formation_energy_with_fermi_level_at_valence_band_top_eV": {"+2": 1.92, "+1": 1.5, "0": 1.78, "-1": 3.92}, "formation_energy_with_fermi_level_in_mid_gap_eV": 1.78, "growth_for_these_energies": {"chemical_potentials_from_elements_at_0_K_eV": {"Se": -0.82}, "in_equilibrium_with": ["elemental Re", "solid Re₃Se₄I from OQMD"]}, "unpaired_electrons": {"+1": 1, "0": 0, "-1": 1}, "capture_of_a_carrier": {"charge_before": -1, "captures": "hole", "zero_phonon_line_eV": 2.14, "relaxation_energy_eV": 0.06, "mean_phonon_energy_meV": null, "huang_rhys_factor": null, "classical_barrier_to_nonradiative_capture_eV": null, "emission_peak_if_radiative_eV": 2.08, "emission_width_at_300_K_eV": 0.13}}, "structure": {"cell": {"a": 10.274, "c": 31.978}, "sites": [["Re", "18b", 0.0175, 0.1544, 0], ["Re", "18b", 0.1561, 0.018, 0.5668], ["Se", "6a", 0, 0, 0.4367], ["Se", "18b", 0.0352, 0.3001, 0.0648], ["Se", "18b", 0.0686, 0.3686, 0.169], ["I", "6a", 0, 0, 0.1397], ["I", "18b", 0.0684, 0.3992, 0.9493]], "relaxed_in": "r²SCAN+rVV10", "starting_structure": "a guess, made by putting other elements into another crystal's structure, and relaxing or resizing it with learned potentials"}, "ground_state": {"method": "r²SCAN+rVV10", "program": "our DFT code", "energy_above_hull_meV_per_atom": 0, "magnetic_order": "none"}, "notes_on_the_results": {"notes": ["Charges from +2 to −2 were calculated, in a supercell of 68 atoms whose images lie 10.3 Å apart. There, at one mean-value k-point, away from Γ, VASP relaxed twelve defect structures with PBEsol, and then, with r²SCAN+rVV10, the best at each charge that the defect held. A relaxation stops, often at its first step in the second functional, once it is predicted to gain under 4 meV more in the first or 8 meV in the second, and that gain is counted. One that runs out of steps may have up to 50 meV left. The size correction (after Kumagai and Oba) uses a static permittivity of 6.3 to 7.3 by axis. Of three sites it is on the one that is lowest at a charge of 0, by 0.05 and 0.35 eV in PBEsol. Its other charges were started only there, and on another site its levels may differ.", "Aligned by the mean electrostatic potential, HSE06's valence-band top lies 0.29 eV below r²SCAN+rVV10's, and its conduction-band bottom 0.29 eV above r²SCAN+rVV10's, whose gap is 1.91 eV with the supercell's settings. These values leave out spin–orbit coupling, which narrows the ground state's gap by 0.29 eV. Unless it is said below, a deep level stays put while those edges move, so its depth changes by that edge's shift.", "At a charge of 0, its 3 nearest Re (at first 2.49 to 2.52 Å away) move about 0.05 Å inwards. At a charge of −1, with one unpaired electron and 61% of the atoms' spin on three Re, its 3 nearest Re (at first 2.49 to 2.52 Å away) move by under 0.05 Å on average. At a charge of +1, with one unpaired electron and 42% of the atoms' spin on three Re and two Se, its 3 nearest Re (at first 2.49 to 2.52 Å away) move by under 0.05 Å on average.", "By these energies the crystal can't form from I₂ at 1000 K and 1 bar (−1.06 eV for I), so the growth that needs the least of that gas is taken, whether or not it is the best.", "At a charge of −1 the defect can capture a hole from the valence-band top, which frees 2.14 eV. The atoms then move, by 1.6 amu^½ Å in mass-weighted distance, and give 0.06 eV to phonons, so the emission peaks at 2.08 eV. They relax too little within the cell for the phonons' energy to be told from noise, but by a classical estimate the band is 0.13 eV wide at half its height at 300 K. As it came, that energy is 22 meV, for a Huang–Rhys factor of 2.8, which is only for information. The two states' parabolas cross 17.2 eV up, which is the classical barrier to capture without light. Any error in HSE06's gap passes into these energies. With so little relaxation the barrier can't be told from noise either. In our tests in GaN, this method's emission peaks were 0.15 to 0.9 eV too low.", "At a charge of +2, where it isn't stable, the last carriers may be the band's own, which only so small a cell holds near the defect. The level (+1/0) lies inside r²SCAN's own valence band, and would leave the gap if it moved with that edge to HSE06's. HSE06 often makes so wide a gap too narrow, by a few tenths of an eV or, in the widest, by over 2 eV, so levels may lie further from one edge or both than is given, and one just inside the true gap may be missed. The edges' error also passes into the formation energies of charged states, and of those with a shallow or localised carrier.", "The remaining notes are on the crystal's structure and ground state.", "The ground state's band edges weren't searched for again with spin–orbit coupling, so its gap with that may be too wide."]}, "run_times": {"this_property": ["Our DFT code, r²SCAN single point (34 atoms, 16 k-points): 32 s on 4 vCPUs (Intel Xeon).", "Our DFT code, r²SCAN single point (34 atoms, 50 k-points): 42 s on 16 vCPUs (Intel Xeon).", "Our DFT code, r²SCAN single point with band energies, 3 runs (34 atoms): from 26 s (16 k-points, bands at 19 k-points) to 31 s (16 k-points, bands at 14 k-points) on 16 vCPUs, summing to 84 s.", "Our DFT code, HSE06 single point with band energies (34 atoms, 2×2×2 k-mesh, bands at 1 k-point): 7.7 min on 32 vCPUs (Intel Xeon).", "Our DFT code, r²SCAN DFPT Γ-point phonons, permittivity and Born charges with their ground state (34 atoms, 16 k-points, further k-points of its own for the field's response): 8.0 min on 16 vCPUs (Intel Xeon).", "pydefect, finite-size charge corrections, 13 runs: 2 to 4 s each on 4 vCPUs, summing to 32 s.", "Its runs, timed or not, include those on the perfect crystal, and any on an element, but not those behind its hull of competing phases."]}}